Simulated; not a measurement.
{"formula": "Rb2HgPdF6", "space_group": "Fm-3m", "property": "orbital make-up of the electronic states", "method": {"name": "r²SCAN, with Löwdin's projections of the states", "program": "our DFT code", "known_error": "In our tests on 61 crystals, our DFT code and VASP agreed within 0.05 eV on a centre and 1 point on a share nine times in ten, but another choice of orbitals often changes a share by 10 to 60% of itself, and typically moves a centre by 0.1 eV, or by 0.3 for an early metal's d and 0.7 for a metal's p."}, "notes": ["Our DFT code projects the states on free atoms' orbitals, made orthogonal by Löwdin's method, and our own script averages over energy, so counts and shares are approximate.", "A shell's centre is the mean energy of the middle 80% of its filled states, over all its element's atoms, and its marks are the means around their 10% and 90% points. Its count includes its share of the bonds, so a formally empty shell has one too.", "What a shell has below the lowest energy that is counted, as in the 2s bands of N, O and F, is left out, so its count can be short.", "Energies are from the valence-band top, and states are counted down to −12 eV, or −17 for Rb 4p and Hg 5d. A shell may have gaps between its marks, so its centre is a mean and needn't be a level. Weight in a distant band can pull a mark far out, and the centre too.", "The shares of the highest filled and the lowest empty state are means over any states that are degenerate with them. Those within 0.3 eV can differ, since a flatter band nearby can outweigh that state.", "The rest of the states lies in shells that aren't named, such as most elements' outer s, or in no orbital, as between the atoms. Most metals' empty p shells aren't projected on, so their neighbours' counts and shares take in part of that weight.", "These states are calculated without spin–orbit coupling, which would split Hg 5d and Rb 4p.", "The remaining notes are on the crystal's structure and ground state.", "r²SCAN can choose the wrong magnetic order, or give one to a crystal that really has none."], "caution": "The crystal's structure or ground state is in some doubt; see the notes after the results.", "values": {"filled_shells": {"Rb 4p": {"electrons_per_atom": 6.0, "centre_eV": -9.97, "lower_mark_eV": -10.1, "upper_mark_eV": -9.9}, "Hg 5d": {"electrons_per_atom": 9.9, "centre_eV": -5.6, "lower_mark_eV": -7.1, "upper_mark_eV": -2.9}, "Pd 4d": {"electrons_per_atom": 8.3, "centre_eV": -2.23, "lower_mark_eV": -5.4, "upper_mark_eV": -0.9}, "F 2p": {"electrons_per_atom": 5.7, "centre_eV": -4.14, "lower_mark_eV": -6.3, "upper_mark_eV": -2.6}}, "shares_within_0.3_eV_of_the_valence_band_top_percent": {"F 2p": 46, "Pd 4d": 44, "Hg 5d": 8, "the rest": 2}, "shares_within_0.3_eV_of_the_conduction_band_bottom_percent": {"Pd 4d": 58, "F 2p": 15, "Hg 5d": 2, "the rest": 26}, "shares_of_the_highest_filled_state_percent": {"F 2p": 48, "Pd 4d": 42, "Hg 5d": 9, "the rest": 2}, "shares_of_the_lowest_empty_state_percent": {"Pd 4d": 57, "F 2p": 10, "Hg 5d": 2, "the rest": 31}}, "structure": {"cell": {"a": 8.848}, "sites": [["Rb", "8c", 0.25, 0.25, 0.25], ["Hg", "4a", 0, 0, 0], ["Pd", "4b", 0.5, 0.5, 0.5], ["F", "24e", 0.257, 0, 0]], "relaxed_in": "r²SCAN", "starting_structure": "a calculated one from the Materials Project"}, "ground_state": {"method": "r²SCAN", "program": "our DFT code", "energy_above_hull_meV_per_atom": 18, "magnetic_order": "antiferromagnetic"}, "notes_on_the_results": {"notes": ["The highest energy at which Rb 4p holds most of the states is −9.82 eV, and the next band begins 2.40 eV above that.", "The remaining notes are on the crystal's structure and ground state.", "In its magnetic order, a distortion strains the crystal by up to 0.4%, which is averaged out in the structure that is given.", "Without a U, the gap in r²SCAN of a compound with moments on an open d shell can be several times too narrow."]}, "run_times": {"this_property": ["Our DFT code, r²SCAN single point with density of states (20 atoms, 100 k-points, 567-point k-mesh for the density of states, spin-polarised): 44 s on 16 vCPUs (Intel Xeon)."]}}